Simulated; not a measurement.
{"formula": "Ag3AuTe2", "space_group": "P-1", "property": "orbital make-up of the electronic states", "method": {"name": "r²SCAN+rVV10, with Löwdin's projections of the states", "program": "our DFT code", "known_error": "In our tests on 61 crystals, our DFT code and VASP agreed within 0.05 eV on a centre and 1 point on a share nine times in ten, but another choice of orbitals often changes a share by 10 to 60% of itself, and typically moves a centre by 0.1 eV, or by 0.3 for an early metal's d and 0.7 for a metal's p."}, "notes": ["Our DFT code projects the states on free atoms' orbitals, made orthogonal by Löwdin's method, and our own script averages over energy, so counts and shares are approximate.", "A shell's centre is the mean energy of the middle 80% of its filled states, over all its element's atoms, and its marks are the means around their 10% and 90% points. Its count includes its share of the bonds, so a formally empty shell has one too.", "Energies are from the Fermi level, and states are counted down to −12 eV, or −17 for Te 5s and Te 5p. A shell may have gaps between its marks, so its centre is a mean and needn't be a level. Weight in a distant band can pull a mark far out, and the centre too.", "Densities of states are of both spins, and are converged to about 5%, except beside narrow peaks and in dips. Those at the Fermi level are averaged over about 0.1 eV, so beside a steep edge they take in its tail.", "The rest of the states lies in shells that aren't named, such as most elements' outer s, or in no orbital, as between the atoms. Most metals' empty p shells aren't projected on, so their neighbours' counts and shares take in part of that weight.", "These states are calculated without spin–orbit coupling, which would split Au 5d and Te 5p.", "The remaining notes are on the crystal's structure and ground state.", "r²SCAN+rVV10 puts Cu's and Ag's filled d levels too high, so such a compound's gap is typically 0.6 to 1.1 eV too narrow, and can close."], "caution": "The crystal's structure or ground state is in some doubt; see the notes after the results.", "structure": {"cell": {"a": 5.625, "b": 6.84, "c": 7.379, "alpha": 100.41, "beta": 91.72, "gamma": 91.75}, "sites": [["Ag", "2i", 0.019, 0.1792, 0.4243], ["Ag", "2i", 0.2784, 0.541, 0.3458], ["Ag", "2i", 0.5043, 0.2707, -0.057], ["Au", "2i", 0.2245, 0.5093, 0.7375], ["Te", "2i", 0.0064, 0.8007, 0.1687], ["Te", "2i", 0.4937, 0.8263, 0.6935]], "relaxed_in": "r²SCAN+rVV10", "starting_structure": "a calculated one from the Alexandria database"}, "values": {"filled_shells": {"Ag 4d": {"electrons_per_atom": 9.9, "centre_eV": -4.22, "lower_mark_eV": -5.4, "upper_mark_eV": -2.9}, "Au 5d": {"electrons_per_atom": 9.7, "centre_eV": -4.32, "lower_mark_eV": -5.8, "upper_mark_eV": -2.6}, "Te 5s": {"electrons_per_atom": 1.9, "centre_eV": -11.31, "lower_mark_eV": -12.1, "upper_mark_eV": -6.0}, "Te 5p": {"electrons_per_atom": 4.6, "centre_eV": -2.84, "lower_mark_eV": -5.8, "upper_mark_eV": -0.5}}, "states_at_the_fermi_level_per_eV_per_atom": 0.19, "mean_states_per_eV_per_atom_in_ranges_from_the_fermi_level": {"−1.5 to 0 eV": 0.53, "−0.3 to 0 eV": 0.4, "0 to 0.3 eV": 0.083, "0 to 1.5 eV": 0.11}, "shares_at_the_fermi_level_percent": {"Te 5p": 65, "Ag 4d": 13, "Au 5d": 5, "Te 5s": 1, "the rest": 17}, "states_at_the_fermi_level_per_eV_per_atom_of_its_element": {"Ag 4d": 0.048, "Au 5d": 0.056, "Te 5s": 0.004, "Te 5p": 0.36}}, "ground_state": {"method": "r²SCAN+rVV10", "program": "our DFT code", "energy_above_hull_meV_per_atom": 14, "magnetic_order": "none"}, "notes_on_the_results": {"notes": ["Within 1.5 eV of the Fermi level the density of states, per eV and atom and averaged over about 0.1 eV, is highest (0.63) at −0.35 eV. Within 1.5 eV of the Fermi level it is lowest (0.052) at +0.30 eV.", "The remaining notes are on the crystal's structure and ground state.", "The crystal's relaxation moved far from the starting structure.", "Another structure of this formula, a measured one (COD 1509890) in space group I4_132, lies 12 meV per atom below the crystal."]}, "run_times": {"this_property": ["Our DFT code, r²SCAN+rVV10 single point with density of states (12 atoms, 210 k-points, 1,080-point k-mesh for the density of states): 1.9 min on 16 vCPUs (AMD EPYC)."]}}